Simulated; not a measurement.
{"material": "amorphous Co₅₈Si₁₈B₁₆Zr₈", "nominal_atomic_percent": {"B": 16.0, "Co": 58.0, "Si": 18.0, "Zr": 8.0}, "how_its_cells_were_made": "The learned potential PET-OMat-S 1.0 cooled 4 melts of about 100 atoms (starting temperature 3000 to 3200 K) at 83 to 89 K/ps, with its pressure corrected to DFT's, to 45% of their starting temperature, and then to 300 K in a few ps. VASP, in r²SCAN at one k-point, with collinear spin from a ferromagnetic start, then relaxed each glass's atoms and volume at 0 K. So fast a quench leaves more disorder than a real glass has, and the composition may really crystallise or unmix.", "cell": "Number 2 of 4. One cell's values scatter about the glass's.", "atoms_in_the_cell": {"B": 16, "Co": 58, "Si": 18, "Zr": 8}, "structure": {"method": "A learned potential's quench, relaxed in r²SCAN by VASP.", "cubic_cell_side_angstrom": 10.262, "positions_angstrom": {"B": [[5.4, 3.33, 7.37], [4.14, 2.65, 4.44], [9.4, 6.68, 4.7], [3.32, 6.78, 2.93], [5.89, 7.4, 1.58], [9.57, 3.64, 2.53], [4.13, 7.02, 9.16], [2.92, 4.38, 7.73], [6.76, 5.9, 7.99], [1.02, 0.97, 1.82], [9.11, 7.83, 2.15], [1.18, 9.73, 4.7], [7.59, 0.32, 7.28], [9.66, 1.79, 2.16], [4.15, 5.22, 2.64], [0.54, 0.45, 8.8]], "Co": [[8.42, 5.67, 9.02], [7.89, 7.51, 3.71], [7.71, 0.96, 1.58], [9.59, 7.57, 0.19], [2.79, 1.52, 3.6], [6.97, 0.08, 9.58], [3.92, 3.81, 6.14], [10.21, 1.8, 0.16], [6.64, 4.0, 9.31], [6.12, 6.37, 9.86], [0.76, 5.33, 8.05], [3.34, 0.86, 1.3], [8.14, 3.84, 1.17], [4.84, 5.1, 8.1], [3.99, 6.55, 0.91], [9.67, 5.88, 2.61], [3.7, 8.91, 8.16], [1.12, 2.86, 2.27], [6.54, 1.86, 7.87], [2.58, 3.87, 3.98], [6.7, 0.37, 5.44], [3.55, 5.89, 4.67], [0.98, 8.87, 8.22], [2.26, 5.03, 1.95], [0.48, 7.07, 6.08], [7.99, 6.66, 6.45], [5.38, 6.82, 3.47], [2.7, 4.95, 9.54], [5.56, 7.38, 7.59], [8.28, 2.31, 3.44], [5.61, 2.07, 0.42], [5.45, 1.4, 3.52], [7.64, 8.09, 8.77], [5.96, 9.58, 7.5], [1.27, 5.97, 4.07], [8.99, 3.53, 8.44], [4.03, 2.82, 8.69], [0.11, 0.92, 3.97], [7.08, 4.27, 6.81], [9.68, 9.82, 1.89], [5.96, 5.14, 1.71], [5.34, 8.52, 10.04], [6.09, 9.17, 3.39], [4.04, 8.57, 2.11], [10.26, 3.79, 4.32], [10.22, 8.34, 3.83], [1.14, 9.8, 0.32], [5.22, 4.27, 4.04], [2.47, 0.75, 9.03], [1.85, 9.76, 2.79], [4.05, 3.13, 2.14], [1.61, 4.61, 6.0], [0.91, 0.61, 6.67], [2.38, 8.04, 4.36], [1.93, 7.15, 9.5], [9.07, 1.0, 8.26], [4.4, 8.63, 5.7], [7.49, 8.63, 1.22]], "Si": [[6.58, 8.21, 5.5], [5.54, 5.83, 5.87], [6.14, 2.64, 5.43], [8.2, 10.12, 3.7], [4.61, 4.33, 0.16], [9.48, 4.85, 6.4], [2.42, 2.83, 0.35], [3.15, 8.99, 0.08], [1.49, 2.29, 5.3], [2.17, 9.08, 6.38], [6.41, 3.05, 2.38], [5.6, 10.18, 1.33], [9.11, 9.72, 9.93], [9.79, 7.2, 8.16], [3.94, 9.89, 3.9], [4.75, 0.56, 9.09], [7.89, 2.14, 9.84], [7.92, 6.23, 1.08]], "Zr": [[9.21, 9.15, 6.15], [2.98, 6.65, 6.99], [1.18, 2.77, 8.06], [1.38, 7.52, 1.72], [8.83, 2.15, 5.96], [3.94, 1.04, 6.45], [0.25, 4.72, 0.28], [7.72, 4.85, 4.12]]}}, "density": {"method": "The volume that VASP's r²SCAN gave after the learned potential's quench.", "known_error": "Against 31 measured amorphous metals it was 3% high on average, and its root-mean-square error in a change was 9%.", "g_per_cm3": 7.42}}